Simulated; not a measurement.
{"material": "amorphous Be₀.₈Si₀.₂O₁.₂ on GaN", "family": "amorphous insulators on GaN and silicon carbide", "design": {"channel": "GaN", "host": "Be", "guest": "Si", "share": 0.2, "nitrogen": 0}, "what": "one periodic stack of amorphous Be₀.₈Si₀.₂O₁.₂ and GaN(0001), with two interfaces", "formula": "Be52Ga120H18N120O87Si13", "method": "Quenched from the melt with the learned potential PET-MAD, and partly relaxed in r²SCAN with the channel's inner planes held. The barriers use this stack's line-up, HSE06 edges for the channel, and dielectric-dependent PBE0 edges for the vibrating glass. The channel is two mirrored halves, whose backs are capped with hydrogen and face each other across a gap.", "check_against_measurements": {"summary": "Barriers for holes were compared with 18 photoemission values from three groups, mostly of simple oxides on GaN. A change of insulator within one group's values was 0.63 eV off, against 1.03 eV for predicting no change, but among the metal oxides alone it was hardly better than predicting no change. Barriers for electrons failed the same check (1.6 eV off, no better than no change), and oxynitrides, the interface's own dipole and the other properties are unchecked.", "properties": {"barrier for holes": {"bar": "missed, with an error in a change of 0.63 eV, where 0.5 was allowed and predicting no change gives 1.03", "least_change_taken_as_resolved": "0.65 eV"}}, "failed": {"barrier for electrons": "an error in a change of 1.63 eV, against a bar of 0.50 and 1.60 for predicting no change"}}, "known_limit": "Against 12 measured cases on GaN and SiC, ten of this method's conduction edges were within about 0.8 eV, as often high as low. MgO's was about 3 eV too low, and that of an oxide of Al and Ti 1.5 eV too high. So a change in the barrier for electrons between insulators was no better than predicting none.", "caveats": ["By our own rule, a cell is partly crystallised if its cations' strongest Bragg peak is over half a perfect crystal's. Glassy ones have 0.15 to 0.4 of it, and some lie between.", "The hybrid's gaps of these glasses can miss those of real films by about 2 eV either way. Silica's is 9.9 eV against a measured 8.9 (Afanas'ev and Stesmans, 2000), and MgO's barriers on GaN are 2.3 eV for holes and 0.1 for electrons, against a measured 1.2 and 2.8 (Supardan and colleagues, 2019)."], "quench_ps": 13.8, "partly_crystallised": false, "strongest_bragg_peak_of_the_cations": 0.142, "barriers_ev": {"electrons": 3.386, "holes": 1.815}, "r2scan_gap_at_one_k_point_ev": 2.034, "largest_force_left_ev_angstrom": 0.111, "structure_from_learned_potential": {"lattice_angstrom": [[9.567, 5.524, 0.0], [-9.567, 5.524, 0.0], [0.0, 0.0, 46.427]], "sites_fractional": [["Ga", 0.9907, 0.489, 0.607], ["Ga", 0.1625, 0.8353, 0.6062], ["Ga", 0.0022, 0.0014, 0.6041], ["Ga", 0.1692, 0.3349, 0.6057], ["Ga", 0.3314, 0.661, 0.6033], ["Ga", 0.3391, 0.165, 0.6038], ["Ga", 0.4973, 0.4966, 0.6047], ["Ga", 0.6737, 0.8322, 0.6037], ["Ga", 0.4932, 0.986, 0.6036], ["Ga", 0.6657, 0.3332, 0.6024], ["Ga", 0.8351, 0.6609, 0.6033], ["Ga", 0.837, 0.1658, 0.6042], ["N", 0.161, 0.664, 0.5938], ["N", 0.3304, 0.9937, 0.5901], ["N", 0.1718, 0.1678, 0.5916], ["N", 0.3328, 0.4983, 0.5891], ["N", 0.503, 0.8269, 0.5903], ["N", 0.4986, 0.3321, 0.5895], ["N", 0.6679, 0.6626, 0.5913], ["N", 0.8361, 0.0001, 0.5897], ["N", 0.6628, 0.1595, 0.5923], ["N", 0.8333, 0.4951, 0.5889], ["N", 0.998, 0.8331, 0.5903], ["N", 0.0023, 0.3326, 0.5905], ["Ga", 0.1648, 0.6659, 0.5498], ["Ga", 0.3323, 0.9989, 0.5483], ["Ga", 0.1676, 0.1676, 0.549], ["Ga", 0.3331, 0.4993, 0.5481], ["Ga", 0.5007, 0.8323, 0.5482], ["Ga", 0.4995, 0.3335, 0.548], ["Ga", 0.6666, 0.6657, 0.5488], ["Ga", 0.8341, 0.0003, 0.5482], ["Ga", 0.6664, 0.1656, 0.549], ["Ga", 0.834, 0.4995, 0.5479], ["Ga", 0.9999, 0.8336, 0.5485], ["Ga", 0.0009, 0.334, 0.5489], ["N", 0.0, 0.5, 0.5346], ["N", 0.1667, 0.8333, 0.5346], ["N", 0.0, 0.0, 0.5346], ["N", 0.1667, 0.3333, 0.5346], ["N", 0.3333, 0.6667, 0.5346], ["N", 0.3333, 0.1667, 0.5346], ["N", 0.5, 0.5, 0.5346], ["N", 0.6667, 0.8333, 0.5346], ["N", 0.5, 0.0, 0.5346], ["N", 0.6667, 0.3333, 0.5346], ["N", 0.8333, 0.6667, 0.5346], ["N", 0.8333, 0.1667, 0.5346], ["Ga", 0.0, 0.5, 0.4925], ["Ga", 0.1667, 0.8333, 0.4925], ["Ga", 0.0, 0.0, 0.4925], ["Ga", 0.1667, 0.3333, 0.4925], ["Ga", 0.3333, 0.6667, 0.4925], ["Ga", 0.3333, 0.1667, 0.4925], ["Ga", 0.5, 0.5, 0.4925], ["Ga", 0.6667, 0.8333, 0.4925], ["Ga", 0.5, 0.0, 0.4925], ["Ga", 0.6667, 0.3333, 0.4925], ["Ga", 0.8333, 0.6667, 0.4925], ["Ga", 0.8333, 0.1667, 0.4925], ["N", 0.1667, 0.6667, 0.4787], ["N", 0.3333, 1.0, 0.4787], ["N", 0.1667, 0.1667, 0.4787], ["N", 0.3333, 0.5, 0.4787], ["N", 0.5, 0.8333, 0.4787], ["N", 0.5, 0.3333, 0.4787], ["N", 0.6667, 0.6667, 0.4787], ["N", 0.8333, 1.0, 0.4787], ["N", 0.6667, 0.1667, 0.4787], ["N", 0.8333, 0.5, 0.4787], ["N", 0.0, 0.8333, 0.4787], ["N", 1.0, 0.3333, 0.4787], ["Ga", 0.1667, 0.6667, 0.4365], ["Ga", 0.3333, 1.0, 0.4365], ["Ga", 0.1667, 0.1667, 0.4365], ["Ga", 0.3333, 0.5, 0.4365], ["Ga", 0.5, 0.8333, 0.4365], ["Ga", 0.5, 0.3333, 0.4365], ["Ga", 0.6667, 0.6667, 0.4365], ["Ga", 0.8333, 1.0, 0.4365], ["Ga", 0.6667, 0.1667, 0.4365], ["Ga", 0.8333, 0.5, 0.4365], ["Ga", 0.0, 0.8333, 0.4365], ["Ga", 1.0, 0.3333, 0.4365], ["N", 0.0, 0.5, 0.4227], ["N", 0.1667, 0.8333, 0.4227], ["N", 0.0, 0.0, 0.4227], ["N", 0.1667, 0.3333, 0.4227], ["N", 0.3333, 0.6667, 0.4227], ["N", 0.3333, 0.1667, 0.4227], ["N", 0.5, 0.5, 0.4227], ["N", 0.6667, 0.8333, 0.4227], ["N", 0.5, 0.0, 0.4227], ["N", 0.6667, 0.3333, 0.4227], ["N", 0.8333, 0.6667, 0.4227], ["N", 0.8333, 0.1667, 0.4227], ["Ga", 0.0, 0.5, 0.3806], ["Ga", 0.1667, 0.8333, 0.3806], ["Ga", 0.0, 0.0, 0.3806], ["Ga", 0.1667, 0.3333, 0.3806], ["Ga", 0.3333, 0.6667, 0.3806], ["Ga", 0.3333, 0.1667, 0.3806], ["Ga", 0.5, 0.5, 0.3806], ["Ga", 0.6667, 0.8333, 0.3806], ["Ga", 0.5, 0.0, 0.3806], ["Ga", 0.6667, 0.3333, 0.3806], ["Ga", 0.8333, 0.6667, 0.3806], ["Ga", 0.8333, 0.1667, 0.3806], ["N", 0.1667, 0.6667, 0.3668], ["N", 0.3333, 1.0, 0.3668], ["N", 0.1667, 0.1667, 0.3668], ["N", 0.3333, 0.5, 0.3668], ["N", 0.5, 0.8333, 0.3668], ["N", 0.5, 0.3333, 0.3668], ["N", 0.6667, 0.6667, 0.3668], ["N", 0.8333, 1.0, 0.3668], ["N", 0.6667, 0.1667, 0.3668], ["N", 0.8333, 0.5, 0.3668], ["N", 0.0, 0.8333, 0.3668], ["N", 1.0, 0.3333, 0.3668], ["H", 0.3333, 1.0, 0.3448], ["H", 0.1667, 0.1667, 0.3448], ["H", 0.3333, 0.5, 0.3448], ["H", 0.5, 0.8333, 0.3448], ["H", 0.6667, 0.6667, 0.3448], ["H", 0.6667, 0.1667, 0.3448], ["H", 0.8333, 0.5, 0.3448], ["H", 0.0, 0.8333, 0.3448], ["H", 1.0, 0.3333, 0.3448], ["Ga", 0.0001, 0.502, 0.0006], ["Ga", 0.1614, 0.8339, 0.9992], ["Ga", 0.9975, 0.0071, 0.0018], ["Ga", 0.1663, 0.3386, 0.0005], ["Ga", 0.3309, 0.6719, 0.9996], ["Ga", 0.3334, 0.1714, 0.9987], ["Ga", 0.5018, 0.5019, 0.0019], ["Ga", 0.6628, 0.8392, 0.0054], ["Ga", 0.4949, 0.9999, 0.9998], ["Ga", 0.672, 0.3447, 0.998], ["Ga", 0.8328, 0.6754, 0.0017], ["Ga", 0.8307, 0.1714, 0.9993], ["N", 0.1647, 0.6693, 0.0139], ["N", 0.3274, 0.0018, 0.0128], ["N", 0.1657, 0.1719, 0.0134], ["N", 0.3349, 0.506, 0.0133], ["N", 0.4934, 0.8342, 0.0152], ["N", 0.5033, 0.3344, 0.0141], ["N", 0.6656, 0.6698, 0.0153], ["N", 0.8331, 0.0085, 0.0156], ["N", 0.6608, 0.1716, 0.0125], ["N", 0.8359, 0.508, 0.0133], ["N", 0.9986, 0.8398, 0.0143], ["N", 0.0004, 0.3374, 0.0144], ["Ga", 0.1665, 0.6671, 0.0558], ["Ga", 0.3324, 0.0004, 0.0552], ["Ga", 0.1672, 0.1677, 0.0558], ["Ga", 0.3335, 0.5011, 0.0558], ["Ga", 0.4978, 0.8331, 0.0568], ["Ga", 0.5009, 0.3324, 0.0558], ["Ga", 0.6665, 0.6662, 0.0569], ["Ga", 0.8343, 0.0024, 0.0569], ["Ga", 0.6657, 0.1674, 0.0551], ["Ga", 0.8334, 0.5003, 0.0559], ["Ga", 0.0005, 0.8343, 0.0562], ["Ga", 0.0, 0.3335, 0.056], ["N", 0.0, 0.5, 0.0697], ["N", 0.1667, 0.8333, 0.0697], ["N", 0.0, 0.0, 0.0697], ["N", 0.1667, 0.3333, 0.0697], ["N", 0.3333, 0.6667, 0.0697], ["N", 0.3333, 0.1667, 0.0697], ["N", 0.5, 0.5, 0.0697], ["N", 0.6667, 0.8333, 0.0697], ["N", 0.5, 0.0, 0.0697], ["N", 0.6667, 0.3333, 0.0697], ["N", 0.8333, 0.6667, 0.0697], ["N", 0.8333, 0.1667, 0.0697], ["Ga", 0.0, 0.5, 0.1119], ["Ga", 0.1667, 0.8333, 0.1119], ["Ga", 0.0, 0.0, 0.1119], ["Ga", 0.1667, 0.3333, 0.1119], ["Ga", 0.3333, 0.6667, 0.1119], ["Ga", 0.3333, 0.1667, 0.1119], ["Ga", 0.5, 0.5, 0.1119], ["Ga", 0.6667, 0.8333, 0.1119], ["Ga", 0.5, 0.0, 0.1119], ["Ga", 0.6667, 0.3333, 0.1119], ["Ga", 0.8333, 0.6667, 0.1119], ["Ga", 0.8333, 0.1667, 0.1119], ["N", 0.1667, 0.6667, 0.1257], ["N", 0.3333, 1.0, 0.1257], ["N", 0.1667, 0.1667, 0.1257], ["N", 0.3333, 0.5, 0.1257], ["N", 0.5, 0.8333, 0.1257], ["N", 0.5, 0.3333, 0.1257], ["N", 0.6667, 0.6667, 0.1257], ["N", 0.8333, 1.0, 0.1257], ["N", 0.6667, 0.1667, 0.1257], ["N", 0.8333, 0.5, 0.1257], ["N", 0.0, 0.8333, 0.1257], ["N", 1.0, 0.3333, 0.1257], ["Ga", 0.1667, 0.6667, 0.1678], ["Ga", 0.3333, 1.0, 0.1678], ["Ga", 0.1667, 0.1667, 0.1678], ["Ga", 0.3333, 0.5, 0.1678], ["Ga", 0.5, 0.8333, 0.1678], ["Ga", 0.5, 0.3333, 0.1678], ["Ga", 0.6667, 0.6667, 0.1678], ["Ga", 0.8333, 1.0, 0.1678], ["Ga", 0.6667, 0.1667, 0.1678], ["Ga", 0.8333, 0.5, 0.1678], ["Ga", 0.0, 0.8333, 0.1678], ["Ga", 1.0, 0.3333, 0.1678], ["N", 0.0, 0.5, 0.1816], ["N", 0.1667, 0.8333, 0.1816], ["N", 0.0, 0.0, 0.1816], ["N", 0.1667, 0.3333, 0.1816], ["N", 0.3333, 0.6667, 0.1816], ["N", 0.3333, 0.1667, 0.1816], ["N", 0.5, 0.5, 0.1816], ["N", 0.6667, 0.8333, 0.1816], ["N", 0.5, 0.0, 0.1816], ["N", 0.6667, 0.3333, 0.1816], ["N", 0.8333, 0.6667, 0.1816], ["N", 0.8333, 0.1667, 0.1816], ["Ga", 0.0, 0.5, 0.2238], ["Ga", 0.1667, 0.8333, 0.2238], ["Ga", 0.0, 0.0, 0.2238], ["Ga", 0.1667, 0.3333, 0.2238], ["Ga", 0.3333, 0.6667, 0.2238], ["Ga", 0.3333, 0.1667, 0.2238], ["Ga", 0.5, 0.5, 0.2238], ["Ga", 0.6667, 0.8333, 0.2238], ["Ga", 0.5, 0.0, 0.2238], ["Ga", 0.6667, 0.3333, 0.2238], ["Ga", 0.8333, 0.6667, 0.2238], ["Ga", 0.8333, 0.1667, 0.2238], ["N", 0.1667, 0.6667, 0.2376], ["N", 0.3333, 1.0, 0.2376], ["N", 0.1667, 0.1667, 0.2376], ["N", 0.3333, 0.5, 0.2376], ["N", 0.5, 0.8333, 0.2376], ["N", 0.5, 0.3333, 0.2376], ["N", 0.6667, 0.6667, 0.2376], ["N", 0.8333, 1.0, 0.2376], ["N", 0.6667, 0.1667, 0.2376], ["N", 0.8333, 0.5, 0.2376], ["N", 0.0, 0.8333, 0.2376], ["N", 1.0, 0.3333, 0.2376], ["H", 0.3333, 1.0, 0.2595], ["H", 0.1667, 0.1667, 0.2595], ["H", 0.3333, 0.5, 0.2595], ["H", 0.5, 0.8333, 0.2595], ["H", 0.6667, 0.6667, 0.2595], ["H", 0.6667, 0.1667, 0.2595], ["H", 0.8333, 0.5, 0.2595], ["H", 0.0, 0.8333, 0.2595], ["H", 1.0, 0.3333, 0.2595], ["O", 0.2076, 0.3698, 0.8223], ["Be", 0.5447, 0.9429, 0.8525], ["Be", 0.3528, 0.9304, 0.8853], ["O", 0.3224, 0.1136, 0.7435], ["O", 0.7675, 0.8474, 0.9186], ["O", 0.6167, 0.2381, 0.7251], ["Be", 0.7833, 0.3616, 0.7103], ["Be", 0.6551, 0.5292, 0.9447], ["O", 0.4769, 0.4075, 0.7494], ["O", 0.7022, 0.5847, 0.8323], ["Si", 0.29, 0.9472, 0.7415], ["O", 0.6825, 0.3224, 0.8236], ["O", 0.1581, 0.4605, 0.9156], ["Be", 0.8071, 0.4779, 0.6541], ["Si", 0.5787, 0.7459, 0.7637], ["Be", 0.1055, 0.883, 0.8512], ["Be", 0.2606, 0.108, 0.8152], ["Be", 0.1887, 0.889, 0.933], ["Be", 0.9005, 0.2345, 0.768], ["O", 0.5674, 0.7176, 0.8275], ["O", 0.9654, 0.7602, 0.8631], ["O", 0.0083, 0.5034, 0.9595], ["O", 0.8851, 0.1453, 0.7399], ["O", 0.5322, 0.7965, 0.6833], ["Be", 0.8277, 0.7341, 0.8495], ["Be", 0.6013, 0.5606, 0.7471], ["O", 0.44, 0.4854, 0.8649], ["Be", 0.8007, 0.3172, 0.8067], ["Be", 0.1589, 0.5198, 0.9483], ["O", 0.0521, 0.2585, 0.7796], ["O", 0.4596, 0.9491, 0.9623], ["O", 0.3819, 0.1464, 0.6424], ["O", 0.5098, 0.0107, 0.8772], ["O", 0.8348, 0.3445, 0.9159], ["Be", 0.4083, 0.0295, 0.6556], ["O", 0.7146, 0.0614, 0.9151], ["Si", 0.8076, 0.8544, 0.9521], ["Be", 0.8812, 0.0378, 0.6546], ["O", 0.0687, 0.91, 0.922], ["Si", 0.0378, 0.5658, 0.7985], ["O", 0.7776, 0.4839, 0.6888], ["Be", 0.0442, 0.1971, 0.7472], ["Be", 0.8162, 0.126, 0.7048], ["O", 0.7662, 0.2225, 0.7797], ["Si", 0.2981, 0.711, 0.7612], ["Si", 0.6918, 0.8342, 0.6771], ["O", 0.0113, 0.0217, 0.6442], ["O", 0.8678, 0.6376, 0.6414], ["Be", 0.5777, 0.6041, 0.8503], ["O", 0.8161, 0.4799, 0.8686], ["O", 0.6199, 0.5564, 0.9131], ["O", 0.5348, 0.1311, 0.6755], ["Be", 0.2039, 0.3003, 0.7936], ["O", 0.1334, 0.8668, 0.6457], ["O", 0.1181, 0.8033, 0.9609], ["Be", 0.981, 0.7585, 0.9398], ["Be", 0.7331, 0.4624, 0.8405], ["O", 0.1926, 0.374, 0.6443], ["Si", 0.1879, 0.3364, 0.9274], ["Be", 0.7952, 0.1948, 0.9321], ["Be", 0.4201, 0.6464, 0.7111], ["O", 0.659, 0.3608, 0.6414], ["Be", 0.0596, 0.0382, 0.9315], ["O", 0.3951, 0.9672, 0.7153], ["O", 0.3505, 0.3813, 0.9198], ["Be", 0.0392, 0.2981, 0.8164], ["Be", 0.4039, 0.3451, 0.9488], ["O", 0.7312, 0.4368, 0.9575], ["O", 0.9494, 0.1418, 0.8311], ["Si", 0.4132, 0.2591, 0.7636], ["O", 0.326, 0.2001, 0.9607], ["O", 0.7684, 0.6112, 0.7354], ["O", 0.3287, 0.6918, 0.7292], ["O", 0.841, 0.2707, 0.6925], ["O", 0.3503, 0.5191, 0.691], ["O", 0.1611, 0.0216, 0.6919], ["Be", 0.4683, 0.7649, 0.8141], ["O", 0.0874, 0.1781, 0.92], ["Be", 0.8209, 0.3544, 0.881], ["O", 0.6957, 0.9714, 0.8553], ["O", 0.9666, 0.4009, 0.8124], ["O", 0.4415, 0.8737, 0.8282], ["O", 0.832, 0.8527, 0.8267], ["O", 0.1605, 0.2086, 0.7316], ["Be", 0.85, 0.549, 0.7551], ["O", 0.7153, 0.7068, 0.6876], ["O", 0.8681, 0.1654, 0.6432], ["O", 0.6767, 0.8536, 0.9665], ["Be", 0.5322, 0.248, 0.6559], ["O", 0.6777, 0.9092, 0.7663], ["O", 0.0832, 0.6097, 0.8808], ["O", 0.8198, 0.9922, 0.6874], ["O", 0.9198, 0.619, 0.9212], ["O", 0.9251, 0.4352, 0.6447], ["O", 0.3514, 0.6504, 0.6433], ["Si", 0.5527, 0.0923, 0.7085], ["O", 0.8304, 0.4148, 0.7423], ["Be", 0.9921, 0.7474, 0.6578], ["O", 0.8246, 0.7163, 0.9601], ["O", 0.2945, 0.6725, 0.9582], ["Be", 0.7281, 0.0249, 0.7454], ["Be", 0.3571, 0.9535, 0.8337], ["Be", 0.9689, 0.0062, 0.8269], ["Be", 0.2093, 0.1255, 0.7176], ["Be", 0.827, 0.1209, 0.85], ["O", 0.1534, 0.5859, 0.7739], ["Si", 0.3391, 0.4994, 0.6573], ["Be", 0.5404, 0.2169, 0.8096], ["O", 0.4289, 0.7126, 0.7815], ["Si", 0.3948, 0.8234, 0.9394], ["O", 0.4706, 0.4908, 0.6434], ["O", 0.9583, 0.9902, 0.9611], ["O", 0.6551, 0.0332, 0.7175], ["Be", 0.697, 0.6953, 0.8099], ["O", 0.792, 0.2165, 0.8678], ["Be", 0.7018, 0.8396, 0.846], ["O", 0.724, 0.8687, 0.6425], ["O", 0.4302, 0.9164, 0.642], ["O", 0.3943, 0.0982, 0.8208], ["Si", 0.8739, 0.4732, 0.9381], ["Be", 0.1658, 0.5391, 0.8878], ["Be", 0.9498, 0.6247, 0.8798], ["O", 0.9127, 0.5834, 0.7855], ["Be", 0.6996, 0.7062, 0.9013], ["O", 0.5441, 0.2471, 0.7769], ["Si", 0.7991, 0.633, 0.7007], ["O", 0.3019, 0.8686, 0.9174], ["O", 0.4989, 0.7993, 0.9198], ["O", 0.9632, 0.7481, 0.6911], ["O", 0.5214, 0.48, 0.9634], ["Be", 0.1604, 0.6337, 0.8514], ["O", 0.6442, 0.6582, 0.7788], ["O", 0.5438, 0.6637, 0.7335], ["Be", 0.6539, 0.9061, 0.9205], ["O", 0.6983, 0.7309, 0.87], ["Be", 0.1221, 0.9982, 0.6595], ["O", 0.8312, 0.2139, 0.9628], ["Be", 0.8894, 0.2963, 0.6607], ["Be", 0.6719, 0.0848, 0.885], ["Be", 0.3008, 0.4658, 0.8478], ["O", 0.1274, 0.8578, 0.7354], ["Be", 0.691, 0.282, 0.7565], ["O", 0.1145, 0.0087, 0.8295], ["Be", 0.4398, 0.795, 0.6579], ["Be", 0.4703, 0.4771, 0.8974], ["O", 0.2495, 0.5615, 0.86], ["O", 0.3201, 0.869, 0.768], ["Be", 0.0814, 0.876, 0.7064], ["O", 0.18, 0.3849, 0.9612], ["O", 0.1232, 0.6739, 0.8236], ["O", 0.2964, 0.2287, 0.7902], ["O", 0.253, 0.9052, 0.86]]}, "structure_after_r2scan": {"lattice_angstrom": [[9.567, 5.524, 0.0], [-9.567, 5.524, 0.0], [0.0, 0.0, 46.427]], "sites_fractional": [["Ga", 0.9906, 0.4876, 0.6068], ["Ga", 0.1621, 0.8341, 0.606], ["Ga", 0.0023, 0.0005, 0.604], ["Ga", 0.169, 0.3344, 0.6055], ["Ga", 0.3316, 0.6603, 0.6032], ["Ga", 0.3398, 0.1641, 0.6039], ["Ga", 0.4967, 0.4951, 0.6045], ["Ga", 0.6738, 0.8311, 0.6038], ["Ga", 0.4932, 0.9851, 0.6035], ["Ga", 0.6656, 0.3325, 0.6023], ["Ga", 0.8351, 0.6597, 0.6033], ["Ga", 0.8368, 0.1647, 0.6042], ["N", 0.1611, 0.6631, 0.5937], ["N", 0.3304, 0.9926, 0.5901], ["N", 0.1723, 0.1673, 0.5917], ["N", 0.3327, 0.4976, 0.589], ["N", 0.5032, 0.826, 0.5903], ["N", 0.4988, 0.3312, 0.5894], ["N", 0.6676, 0.6614, 0.5913], ["N", 0.8362, 0.9992, 0.5896], ["N", 0.6629, 0.1588, 0.5922], ["N", 0.8335, 0.4942, 0.5888], ["N", 0.9979, 0.8321, 0.5902], ["N", 0.002, 0.3312, 0.5904], ["Ga", 0.1648, 0.6659, 0.5498], ["Ga", 0.3323, 0.9989, 0.5484], ["Ga", 0.1678, 0.1677, 0.5491], ["Ga", 0.3331, 0.4992, 0.5481], ["Ga", 0.5007, 0.8322, 0.5483], ["Ga", 0.4995, 0.3335, 0.548], ["Ga", 0.6666, 0.6656, 0.5489], ["Ga", 0.8341, 0.0003, 0.5482], ["Ga", 0.6664, 0.1655, 0.549], ["Ga", 0.834, 0.4995, 0.5479], ["Ga", 0.9998, 0.8335, 0.5485], ["Ga", 0.001, 0.3339, 0.5488], ["N", 0.0, 0.5, 0.5346], ["N", 0.1667, 0.8333, 0.5346], ["N", 0.0, 0.0, 0.5346], ["N", 0.1667, 0.3333, 0.5346], ["N", 0.3333, 0.6667, 0.5346], ["N", 0.3333, 0.1667, 0.5346], ["N", 0.5, 0.5, 0.5346], ["N", 0.6667, 0.8333, 0.5346], ["N", 0.5, 0.0, 0.5346], ["N", 0.6667, 0.3333, 0.5346], ["N", 0.8333, 0.6667, 0.5346], ["N", 0.8333, 0.1667, 0.5346], ["Ga", 0.0, 0.5, 0.4925], ["Ga", 0.1667, 0.8333, 0.4925], ["Ga", 0.0, 0.0, 0.4925], ["Ga", 0.1667, 0.3333, 0.4925], ["Ga", 0.3333, 0.6667, 0.4925], ["Ga", 0.3333, 0.1667, 0.4925], ["Ga", 0.5, 0.5, 0.4925], ["Ga", 0.6667, 0.8333, 0.4925], ["Ga", 0.5, 0.0, 0.4925], ["Ga", 0.6667, 0.3333, 0.4925], ["Ga", 0.8333, 0.6667, 0.4925], ["Ga", 0.8333, 0.1667, 0.4925], ["N", 0.1667, 0.6667, 0.4787], ["N", 0.3333, 1.0, 0.4787], ["N", 0.1667, 0.1667, 0.4787], ["N", 0.3333, 0.5, 0.4787], ["N", 0.5, 0.8333, 0.4787], ["N", 0.5, 0.3333, 0.4787], ["N", 0.6667, 0.6667, 0.4787], ["N", 0.8333, 1.0, 0.4787], ["N", 0.6667, 0.1667, 0.4787], ["N", 0.8333, 0.5, 0.4787], ["N", 0.0, 0.8333, 0.4787], ["N", 1.0, 0.3333, 0.4787], ["Ga", 0.1667, 0.6667, 0.4365], ["Ga", 0.3333, 1.0, 0.4365], ["Ga", 0.1667, 0.1667, 0.4365], ["Ga", 0.3333, 0.5, 0.4365], ["Ga", 0.5, 0.8333, 0.4365], ["Ga", 0.5, 0.3333, 0.4365], ["Ga", 0.6667, 0.6667, 0.4365], ["Ga", 0.8333, 1.0, 0.4365], ["Ga", 0.6667, 0.1667, 0.4365], ["Ga", 0.8333, 0.5, 0.4365], ["Ga", 0.0, 0.8333, 0.4365], ["Ga", 1.0, 0.3333, 0.4365], ["N", 0.0, 0.5, 0.4227], ["N", 0.1667, 0.8333, 0.4227], ["N", 0.0, 0.0, 0.4227], ["N", 0.1667, 0.3333, 0.4227], ["N", 0.3333, 0.6667, 0.4227], ["N", 0.3333, 0.1667, 0.4227], ["N", 0.5, 0.5, 0.4227], ["N", 0.6667, 0.8333, 0.4227], ["N", 0.5, 0.0, 0.4227], ["N", 0.6667, 0.3333, 0.4227], ["N", 0.8333, 0.6667, 0.4227], ["N", 0.8333, 0.1667, 0.4227], ["Ga", 0.0, 0.5, 0.3806], ["Ga", 0.1667, 0.8333, 0.3806], ["Ga", 0.0, 0.0, 0.3806], ["Ga", 0.1667, 0.3333, 0.3806], ["Ga", 0.3333, 0.6667, 0.3806], ["Ga", 0.3333, 0.1667, 0.3806], ["Ga", 0.5, 0.5, 0.3806], ["Ga", 0.6667, 0.8333, 0.3806], ["Ga", 0.5, 0.0, 0.3806], ["Ga", 0.6667, 0.3333, 0.3806], ["Ga", 0.8333, 0.6667, 0.3806], ["Ga", 0.8333, 0.1667, 0.3806], ["N", 0.1667, 0.6667, 0.3668], ["N", 0.3333, 1.0, 0.3668], ["N", 0.1667, 0.1667, 0.3668], ["N", 0.3333, 0.5, 0.3668], ["N", 0.5, 0.8333, 0.3668], ["N", 0.5, 0.3333, 0.3668], ["N", 0.6667, 0.6667, 0.3668], ["N", 0.8333, 1.0, 0.3668], ["N", 0.6667, 0.1667, 0.3668], ["N", 0.8333, 0.5, 0.3668], ["N", 0.0, 0.8333, 0.3668], ["N", 1.0, 0.3333, 0.3668], ["H", 0.3333, 1.0, 0.3448], ["H", 0.1667, 0.1667, 0.3448], ["H", 0.3333, 0.5, 0.3448], ["H", 0.5, 0.8333, 0.3448], ["H", 0.6667, 0.6667, 0.3448], ["H", 0.6667, 0.1667, 0.3448], ["H", 0.8333, 0.5, 0.3448], ["H", 0.0, 0.8333, 0.3448], ["H", 1.0, 0.3333, 0.3448], ["Ga", 0.0014, 0.5018, 0.0002], ["Ga", 0.1626, 0.8334, 0.9992], ["Ga", 0.9979, 0.0065, 0.0016], ["Ga", 0.1671, 0.3384, 0.0002], ["Ga", 0.3325, 0.6721, 0.9991], ["Ga", 0.3342, 0.1705, 0.9985], ["Ga", 0.5027, 0.5012, 0.0013], ["Ga", 0.6633, 0.8383, 0.0053], ["Ga", 0.4963, 0.9999, 0.9995], ["Ga", 0.6725, 0.3442, 0.9977], ["Ga", 0.8343, 0.6753, 0.0015], ["Ga", 0.8318, 0.1714, 0.9989], ["N", 0.1661, 0.6688, 0.0137], ["N", 0.329, 0.0013, 0.0128], ["N", 0.1663, 0.1715, 0.0132], ["N", 0.3362, 0.5061, 0.013], ["N", 0.4944, 0.8341, 0.0151], ["N", 0.504, 0.334, 0.014], ["N", 0.6666, 0.6688, 0.0152], ["N", 0.8336, 0.008, 0.0153], ["N", 0.6622, 0.1716, 0.0123], ["N", 0.8372, 0.5078, 0.0131], ["N", 1.0, 0.8399, 0.0143], ["N", 0.0014, 0.3373, 0.0142], ["Ga", 0.1667, 0.6669, 0.0557], ["Ga", 0.3326, 0.0003, 0.0551], ["Ga", 0.1671, 0.1677, 0.0556], ["Ga", 0.3338, 0.5013, 0.0556], ["Ga", 0.4979, 0.8331, 0.0567], ["Ga", 0.5009, 0.3324, 0.0557], ["Ga", 0.6666, 0.666, 0.0568], ["Ga", 0.8344, 0.0025, 0.0567], ["Ga", 0.6658, 0.1675, 0.0549], ["Ga", 0.8336, 0.5003, 0.0558], ["Ga", 0.0006, 0.8343, 0.0562], ["Ga", 0.0001, 0.3335, 0.0558], ["N", 0.0, 0.5, 0.0697], ["N", 0.1667, 0.8333, 0.0697], ["N", 0.0, 0.0, 0.0697], ["N", 0.1667, 0.3333, 0.0697], ["N", 0.3333, 0.6667, 0.0697], ["N", 0.3333, 0.1667, 0.0697], ["N", 0.5, 0.5, 0.0697], ["N", 0.6667, 0.8333, 0.0697], ["N", 0.5, 0.0, 0.0697], ["N", 0.6667, 0.3333, 0.0697], ["N", 0.8333, 0.6667, 0.0697], ["N", 0.8333, 0.1667, 0.0697], ["Ga", 0.0, 0.5, 0.1119], ["Ga", 0.1667, 0.8333, 0.1119], ["Ga", 0.0, 0.0, 0.1119], ["Ga", 0.1667, 0.3333, 0.1119], ["Ga", 0.3333, 0.6667, 0.1119], ["Ga", 0.3333, 0.1667, 0.1119], ["Ga", 0.5, 0.5, 0.1119], ["Ga", 0.6667, 0.8333, 0.1119], ["Ga", 0.5, 0.0, 0.1119], ["Ga", 0.6667, 0.3333, 0.1119], ["Ga", 0.8333, 0.6667, 0.1119], ["Ga", 0.8333, 0.1667, 0.1119], ["N", 0.1667, 0.6667, 0.1257], ["N", 0.3333, 1.0, 0.1257], ["N", 0.1667, 0.1667, 0.1257], ["N", 0.3333, 0.5, 0.1257], ["N", 0.5, 0.8333, 0.1257], ["N", 0.5, 0.3333, 0.1257], ["N", 0.6667, 0.6667, 0.1257], ["N", 0.8333, 1.0, 0.1257], ["N", 0.6667, 0.1667, 0.1257], ["N", 0.8333, 0.5, 0.1257], ["N", 0.0, 0.8333, 0.1257], ["N", 1.0, 0.3333, 0.1257], ["Ga", 0.1667, 0.6667, 0.1678], ["Ga", 0.3333, 1.0, 0.1678], ["Ga", 0.1667, 0.1667, 0.1678], ["Ga", 0.3333, 0.5, 0.1678], ["Ga", 0.5, 0.8333, 0.1678], ["Ga", 0.5, 0.3333, 0.1678], ["Ga", 0.6667, 0.6667, 0.1678], ["Ga", 0.8333, 1.0, 0.1678], ["Ga", 0.6667, 0.1667, 0.1678], ["Ga", 0.8333, 0.5, 0.1678], ["Ga", 0.0, 0.8333, 0.1678], ["Ga", 1.0, 0.3333, 0.1678], ["N", 0.0, 0.5, 0.1816], ["N", 0.1667, 0.8333, 0.1816], ["N", 0.0, 0.0, 0.1816], ["N", 0.1667, 0.3333, 0.1816], ["N", 0.3333, 0.6667, 0.1816], ["N", 0.3333, 0.1667, 0.1816], ["N", 0.5, 0.5, 0.1816], ["N", 0.6667, 0.8333, 0.1816], ["N", 0.5, 0.0, 0.1816], ["N", 0.6667, 0.3333, 0.1816], ["N", 0.8333, 0.6667, 0.1816], ["N", 0.8333, 0.1667, 0.1816], ["Ga", 0.0, 0.5, 0.2238], ["Ga", 0.1667, 0.8333, 0.2238], ["Ga", 0.0, 0.0, 0.2238], ["Ga", 0.1667, 0.3333, 0.2238], ["Ga", 0.3333, 0.6667, 0.2238], ["Ga", 0.3333, 0.1667, 0.2238], ["Ga", 0.5, 0.5, 0.2238], ["Ga", 0.6667, 0.8333, 0.2238], ["Ga", 0.5, 0.0, 0.2238], ["Ga", 0.6667, 0.3333, 0.2238], ["Ga", 0.8333, 0.6667, 0.2238], ["Ga", 0.8333, 0.1667, 0.2238], ["N", 0.1667, 0.6667, 0.2376], ["N", 0.3333, 1.0, 0.2376], ["N", 0.1667, 0.1667, 0.2376], ["N", 0.3333, 0.5, 0.2376], ["N", 0.5, 0.8333, 0.2376], ["N", 0.5, 0.3333, 0.2376], ["N", 0.6667, 0.6667, 0.2376], ["N", 0.8333, 1.0, 0.2376], ["N", 0.6667, 0.1667, 0.2376], ["N", 0.8333, 0.5, 0.2376], ["N", 0.0, 0.8333, 0.2376], ["N", 1.0, 0.3333, 0.2376], ["H", 0.3333, 1.0, 0.2595], ["H", 0.1667, 0.1667, 0.2595], ["H", 0.3333, 0.5, 0.2595], ["H", 0.5, 0.8333, 0.2595], ["H", 0.6667, 0.6667, 0.2595], ["H", 0.6667, 0.1667, 0.2595], ["H", 0.8333, 0.5, 0.2595], ["H", 0.0, 0.8333, 0.2595], ["H", 1.0, 0.3333, 0.2595], ["O", 0.2115, 0.3686, 0.8222], ["Be", 0.547, 0.942, 0.8525], ["Be", 0.357, 0.9335, 0.8854], ["O", 0.3236, 0.1112, 0.7434], ["O", 0.7697, 0.8449, 0.9185], ["O", 0.6195, 0.2369, 0.7252], ["Be", 0.788, 0.3612, 0.7104], ["Be", 0.6527, 0.52, 0.9441], ["O", 0.4786, 0.4046, 0.7488], ["O", 0.7064, 0.5854, 0.8324], ["Si", 0.2934, 0.9457, 0.7414], ["O", 0.6861, 0.3241, 0.8231], ["O", 0.1624, 0.4603, 0.9152], ["Be", 0.8082, 0.4761, 0.654], ["Si", 0.5787, 0.7424, 0.7638], ["Be", 0.1095, 0.8851, 0.8515], ["Be", 0.2642, 0.1078, 0.8153], ["Be", 0.1931, 0.8923, 0.9333], ["Be", 0.9033, 0.2312, 0.7683], ["O", 0.5708, 0.7173, 0.8274], ["O", 0.9693, 0.7613, 0.8631], ["O", 0.0118, 0.5027, 0.959], ["O", 0.8878, 0.1427, 0.7399], ["O", 0.5352, 0.7968, 0.683], ["Be", 0.8317, 0.735, 0.8496], ["Be", 0.6027, 0.5574, 0.7471], ["O", 0.4436, 0.4848, 0.8647], ["Be", 0.8045, 0.3167, 0.8066], ["Be", 0.1633, 0.5207, 0.9479], ["O", 0.0561, 0.2575, 0.7793], ["O", 0.4664, 0.9505, 0.9619], ["O", 0.3862, 0.1457, 0.6423], ["O", 0.5139, 0.0134, 0.877], ["O", 0.8394, 0.3449, 0.9154], ["Be", 0.4138, 0.0307, 0.6558], ["O", 0.7206, 0.062, 0.9143], ["Si", 0.8077, 0.851, 0.9521], ["Be", 0.8832, 0.0372, 0.6546], ["O", 0.0716, 0.911, 0.9222], ["Si", 0.0403, 0.5655, 0.7987], ["O", 0.7796, 0.4825, 0.6888], ["Be", 0.0479, 0.1968, 0.7469], ["Be", 0.8201, 0.1262, 0.705], ["O", 0.769, 0.221, 0.7797], ["Si", 0.3006, 0.7104, 0.7613], ["Si", 0.6944, 0.8337, 0.6771], ["O", 0.0125, 0.0209, 0.6441], ["O", 0.8681, 0.6359, 0.6413], ["Be", 0.5814, 0.6038, 0.8504], ["O", 0.822, 0.481, 0.8681], ["O", 0.6209, 0.5526, 0.9128], ["O", 0.5399, 0.1321, 0.6755], ["Be", 0.207, 0.2986, 0.7935], ["O", 0.1317, 0.8641, 0.6455], ["O", 0.1221, 0.8037, 0.9608], ["Be", 0.9852, 0.758, 0.9398], ["Be", 0.7374, 0.4632, 0.8402], ["O", 0.1901, 0.3756, 0.644], ["Si", 0.1895, 0.3351, 0.9271], ["Be", 0.8006, 0.1959, 0.9315], ["Be", 0.4183, 0.6413, 0.7116], ["O", 0.6599, 0.3612, 0.6412], ["Be", 0.0577, 0.0368, 0.9315], ["O", 0.3974, 0.9668, 0.7149], ["O", 0.3512, 0.3763, 0.9193], ["Be", 0.0432, 0.2976, 0.8166], ["Be", 0.403, 0.3393, 0.9485], ["O", 0.7329, 0.4342, 0.9567], ["O", 0.9522, 0.1411, 0.831], ["Si", 0.4152, 0.2569, 0.7634], ["O", 0.3262, 0.1939, 0.9602], ["O", 0.7696, 0.6095, 0.7355], ["O", 0.3296, 0.6906, 0.7293], ["O", 0.8451, 0.2703, 0.6925], ["O", 0.3488, 0.5177, 0.6908], ["O", 0.1615, 0.0171, 0.692], ["Be", 0.4705, 0.7634, 0.8144], ["O", 0.0866, 0.177, 0.9197], ["Be", 0.8255, 0.3551, 0.8805], ["O", 0.6982, 0.9709, 0.855], ["O", 0.9704, 0.4004, 0.8124], ["O", 0.4432, 0.8723, 0.8284], ["O", 0.8356, 0.8529, 0.8267], ["O", 0.1619, 0.2079, 0.7305], ["Be", 0.8522, 0.5474, 0.7553], ["O", 0.7171, 0.7052, 0.6874], ["O", 0.8687, 0.1638, 0.6431], ["O", 0.6743, 0.8445, 0.9665], ["Be", 0.5345, 0.2486, 0.6561], ["O", 0.6774, 0.9059, 0.7661], ["O", 0.0888, 0.6112, 0.8808], ["O", 0.8225, 0.9915, 0.6873], ["O", 0.9234, 0.619, 0.9211], ["O", 0.9253, 0.4332, 0.6445], ["O", 0.355, 0.6507, 0.643], ["Si", 0.5556, 0.0916, 0.7086], ["O", 0.8336, 0.4143, 0.7424], ["Be", 0.9923, 0.7442, 0.6578], ["O", 0.8294, 0.7166, 0.9602], ["O", 0.2989, 0.6734, 0.9576], ["Be", 0.7304, 0.0223, 0.7453], ["Be", 0.3607, 0.9541, 0.8339], ["Be", 0.9729, 0.0065, 0.8272], ["Be", 0.2095, 0.1218, 0.7176], ["Be", 0.8297, 0.1203, 0.8496], ["O", 0.1548, 0.587, 0.7738], ["Si", 0.3379, 0.4979, 0.6572], ["Be", 0.5437, 0.2171, 0.8094], ["O", 0.4299, 0.7099, 0.7818], ["Si", 0.3994, 0.8252, 0.939], ["O", 0.4661, 0.4842, 0.6431], ["O", 0.9571, 0.9897, 0.9609], ["O", 0.658, 0.0325, 0.7175], ["Be", 0.7, 0.6938, 0.8097], ["O", 0.7955, 0.2172, 0.8672], ["Be", 0.7051, 0.8393, 0.8459], ["O", 0.7263, 0.8672, 0.6424], ["O", 0.4325, 0.9162, 0.642], ["O", 0.3982, 0.0978, 0.8207], ["Si", 0.8774, 0.473, 0.9377], ["Be", 0.1704, 0.5395, 0.8874], ["Be", 0.9555, 0.6262, 0.8792], ["O", 0.9141, 0.5817, 0.7858], ["Be", 0.7024, 0.7031, 0.9013], ["O", 0.5463, 0.2453, 0.7767], ["Si", 0.8005, 0.6311, 0.7008], ["O", 0.307, 0.8731, 0.9176], ["O", 0.5023, 0.801, 0.9189], ["O", 0.9645, 0.7456, 0.6911], ["O", 0.5208, 0.4735, 0.963], ["Be", 0.1658, 0.6351, 0.8513], ["O", 0.6457, 0.6556, 0.7788], ["O", 0.5438, 0.6604, 0.7335], ["Be", 0.658, 0.9061, 0.9191], ["O", 0.7009, 0.7306, 0.8701], ["Be", 0.1202, 0.9937, 0.6598], ["O", 0.8355, 0.2132, 0.9623], ["Be", 0.8937, 0.2962, 0.6608], ["Be", 0.6757, 0.0874, 0.8845], ["Be", 0.3043, 0.4646, 0.8476], ["O", 0.131, 0.8533, 0.7353], ["Be", 0.6941, 0.2812, 0.7565], ["O", 0.1182, 0.009, 0.8297], ["Be", 0.4423, 0.7949, 0.6579], ["Be", 0.4717, 0.4736, 0.8971], ["O", 0.2535, 0.5613, 0.8596], ["O", 0.3264, 0.8699, 0.7678], ["Be", 0.0834, 0.8719, 0.7066], ["O", 0.1841, 0.3849, 0.9609], ["O", 0.1268, 0.6741, 0.8236], ["O", 0.2983, 0.2262, 0.79], ["O", 0.257, 0.907, 0.8602]]}, "definitions": "The barrier for holes is the channel's valence edge less the insulator's, and that for electrons is the insulator's conduction edge less the channel's. By our own rule, the glass's valence edge passes over one filled level for every 20 anions, which in oxides usually puts it 0.2 to 0.7 eV under the highest, and with nitrogen can put it further. Its conduction edge passes over up to as many empty levels that are spread over fewer than ten atoms.", "run_times": ["r²SCAN and HSE06 on the channel's crystal (4 atoms): 11 s on 16 vCPUs (Intel Xeon).", "melt, quench and vibrations of the glass with PET-MAD, 6 runs (143 atoms): 2,353 to 3,556 s each on 4 vCPUs (AMD EPYC).", "r²SCAN relaxation of the glass in the DFT code, 6 runs (143 atoms): 131 to 321 s each on 16 vCPUs (AMD EPYC, Intel Xeon).", "levels of the glass in the DFT code, once with HSE06 and twice with dielectric-dependent PBE0, 6 runs (143 atoms): 154 to 404 s each on 16 vCPUs (AMD EPYC, Intel Xeon).", "melt and quench of the insulator on the channel with PET-MAD, 10 runs (320 atoms): 1,354 to 3,474 s each on 16 vCPUs (AMD EPYC).", "r²SCAN relaxation of the stack in the DFT code, 10 runs (410 atoms): 277 to 821 s each on 16 vCPUs (AMD EPYC, Intel Xeon)."]}